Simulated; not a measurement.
{"formula": "CdZn4Te4Se", "space_group": "Imm2", "property": "core-level shift in X-ray photoemission", "of": {"line": "Zn 2p", "reference": "zinc, in space group 194"}, "method": {"name": "r²SCAN without spin–orbit coupling, with a core electron taken out of one atom in a supercell of 80 atoms, and the valence electrons relaxed (ΔSCF). Our own script subtracts the reference crystal's result", "program": "VASP 6.6.1, with our DFT code and pydefect 0.10.1 for a charged supercell's images", "known_error": "In our tests on 31 lines of mostly covalent crystals with a gap and no oxygen or halogen, it missed the measured shifts by 0.3 eV on average, usually too high, and by about 0.9 in diamond, AlN and ZnS, while in ionic oxides most shifts were about 1 eV too high."}, "notes": ["The hole leaves the supercell charged. The screening part includes a correction of +0.16 eV for its periodic images, with the electrons' permittivity of 7.5 to 7.6 that our DFT code gives in r²SCAN.", "Counted from the valence band's top, as the known error's measurements of such crystals are too, a shift tells as much of that top as of the atom's charge. Counted from the Fermi level, as most spectra are, the line would lie higher by up to that top's real distance from the conduction band. The top is r²SCAN's, whose error differs between kinds of state, so a small shift between two crystals with unlike tops may be the functional's.", "If the valence band's top is mainly of the p states of Te, spin–orbit coupling would raise it, and the shift with it, by tenths of an eV.", "The sites of Zn are numbered as the structure lists them, and a value without a site is the mean over its atoms.", "A positive shift is a higher binding energy than the reference's. The initial-state part is from the level's depth in the ground state, and the screening part is positive where the hole is screened less well than in the reference. Satellites, vibrations and surfaces are left out.", "The level's depth is from the crystal's own cell, and the screening part from two runs of the supercell with the same settings, with the hole and without. There the hole's atom is a species of its own, and the others may have softer PAW files.", "The reference was calculated at its measured structure.", "The remaining notes are on the crystal's structure and ground state.", "The gap in r²SCAN+rVV10 is typically 20 to 30% too narrow, by our tests.", "With spin–orbit coupling a gap in r²SCAN+rVV10 is usually too narrow, so it needn't be nearer the real one than the gap without."], "structure": {"cell": {"a": 4.304, "b": 21.417, "c": 6.097}, "sites": [["Cd", "2a", 0, 0, 0], ["Zn", "4d", 0, 0.2029, 0.0334], ["Zn", "4d", 0, 0.4032, 0.0313], ["Te", "4d", 0, 0.1029, 0.2845], ["Te", "4d", 0, 0.3027, 0.2844], ["Se", "2b", 0, 0.5, 0.2459]], "relaxed_in": "r²SCAN+rVV10", "starting_structure": "a calculated one, made by putting other elements into a structure from the Materials Project or the Crystallography Open Database and relaxing it with the learned potential PET-OMat"}, "values": {"binding_energy_from_the_valence_band_top_eV": 1021.56, "binding_energy_shift_eV": -0.24, "initial_state_part_eV": -1.17, "screening_part_eV": 0.93, "binding_energy_from_the_valence_band_top_by_site_eV": {"Zn1": 1021.56, "Zn2": 1021.56}, "binding_energy_shift_by_site_eV": {"Zn1": -0.24, "Zn2": -0.24}, "initial_state_part_by_site_eV": {"Zn1": -1.15, "Zn2": -1.19}, "screening_part_by_site_eV": {"Zn1": 0.91, "Zn2": 0.95}, "counted_from": "the valence band's top", "reference_counted_from": "the Fermi level"}, "ground_state": {"method": "r²SCAN+rVV10", "program": "our DFT code", "energy_above_hull_meV_per_atom": 13, "magnetic_order": "none"}, "run_times": {"this_property": ["Our DFT code, r²SCAN DFPT permittivity and Born charges with their ground state (10 atoms, 60 k-points, 405-point k-mesh for the density and further k-points of its own for the field's response): 1.7 min on 16 vCPUs (AMD EPYC).", "pydefect, image-charge correction: 2 s on 4 vCPUs (AMD EPYC).", "Its runs, timed or not, include those on its reference."]}}